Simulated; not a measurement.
{"material": "amorphous SiO₂/largely crystalline HfO₂ with an oxide layer of 50% Ce and 50% Mg", "family": "dipole layers between amorphous silica and largely crystalline hafnia", "design": {"dopant": "Ce", "codopant": "Mg", "share": 50}, "added_cations_1e14_per_cm2": {"Ce": 3.63, "Mg": 3.63}, "method": "Learned potentials made this structure. NEP89 quenched the two films, and PET-MAD relaxed them, and then, with every mass set to 25 u, melted the middle of the stack at 5000 K, held it at 3200 K for 4.5 ps, cooled it to 1400 K in 9 ps and then to 100 K, and relaxed it. r²SCAN at 500 eV (PAW, Γ point, dipole correction) then relaxed it for up to 12 steps, towards 0.12 eV/Å. Atoms tagged 0 stayed where the potentials put them, and those tagged 2 moved as one body. The undoped stacks' and crystalline oxides' values were calculated beforehand in the DFT code, with the same PAW files. A threshold shift is the vacuum step of a blank, which is the same stack with a layer of HfO₂, less this stack's.", "check_against_measurements": "This method missed its check: for six elements, differences between mean shifts were 0.32 V off, where 0.25 was allowed and predicting no change gives 0.44. That supports a large change's direction, and not its size. The other quantities are unchecked. No measured shift was compared for Ce.", "limits": "There is no silicon channel, gate metal or fixed charge, and the layer was put at the interface by hand. The potentials have no explicit long-range electrostatics. PET-MAD's energies favour large dipoles more than r²SCAN's do, so it probably exaggerates differences between layers. The slab's free faces can set its gap. The melt's height is fixed by an assumed volume for each oxide, which the added thickness mostly repeats.", "note": "This is one small glass. Its step scatters from glass to glass by 0.6 to 1.2 V, depending on the layer, so only the mean of many is a prediction. A state's shares are as the DFT code divides it among the atoms, and another division would give other shares.", "zero_of_the_shifts": "The blank only adds HfO₂ to HfO₂, which should shift nothing, yet its vacuum step lies 0.26 ± 0.05 V from that of the stack with no layer, for an unknown cause. So the zero of these shifts is unsure by about that much, and those from the blank were mostly more negative than the measured ones.", "threshold_shift_of_all_cells_V": {"mean": -0.422, "standard_error": 0.064, "cells": 125, "mean_from_the_stack_with_no_layer": -0.147}, "r2SCAN": {"vacuum_step_hafnia_less_silica_eV": -1.05, "slab_gap_eV": 1.195, "highest_filled_state_shares": {"O": 0.95, "Si": 0.0, "Hf": 0.05, "Ce": 0.0, "Mg": 0.0}, "lowest_empty_state_shares": {"O": 0.03, "Si": 0.0, "Hf": 0.0, "Ce": 0.96, "Mg": 0.0}, "threshold_shift_V": 0.084, "largest_force_left_eV_per_angstrom": 0.202, "dopants": {"Ce": {"effective_coordination_number": 5.68, "oxygen_bond_angstrom": 2.281, "share_of_its_oxygens_on_Si": 0.73, "share_of_its_oxygens_on_Hf": 0.36}, "Mg": {"effective_coordination_number": 3.61, "oxygen_bond_angstrom": 1.966, "share_of_its_oxygens_on_Si": 0.83, "share_of_its_oxygens_on_Hf": 0.17}}, "Si_O_Si_bridges": 37, "oxygens_on_one_Si": 22, "O_O_bonds": 0}, "HSE06_on_that_structure": {"vacuum_step_hafnia_less_silica_eV": -1.12, "slab_gap_eV": 2.643}, "structure_from_the_learned_potentials": {"cell_angstrom": [10.5, 10.5, 29.0], "elements": "O Si Si Si O O O Si O O O O O O O Si O O Si Si O O Si O O Si O O Si O Si O Si O Si O O O Si O O O O O Si Si O O O Si O O O O Si O O Si O O O O O Si O Si O Si Si Si O O O O Hf O O O Hf Hf O Hf O Hf Hf O O Hf O O O O Hf O O O O Hf Hf O O O Hf O O Hf O O O O Hf O Hf Hf O O Hf Hf Hf O O O O O O O O O Hf O O Hf Hf Hf Hf O O O O Hf O O O O Ce Ce O Mg Ce O O O Ce O O O Mg O O O Mg Mg O O", "tags": "00010101100101010011101101110001011110000001000010010101011110101100010112121211111222221212111212222222112122211212121121221211112122121122211111111111111111111111", "positions_angstrom": [[7.743, 0.365, 5.669], [9.655, 6.299, 8.288], [7.18, 1.645, 6.544], [8.614, 9.289, 16.093], [1.966, 5.513, 5.871], [2.817, 3.887, 9.846], [10.245, 7.582, 7.503], [2.277, 9.577, 10.51], [2.094, 0.676, 10.857], [6.762, 8.245, 5.475], [7.498, 1.3, 8.122], [10.004, 0.456, 10.693], [8.402, 5.485, 7.637], [6.106, 2.676, 13.391], [0.429, 5.288, 8.21], [7.7, 2.412, 13.173], [3.124, 0.401, 6.896], [3.268, 7.054, 7.634], [4.288, 9.438, 12.788], [1.573, 4.116, 10.927], [6.633, 6.91, 11.651], [9.973, 4.476, 5.918], [5.524, 5.858, 11.09], [9.028, 8.763, 12.008], [5.882, 6.712, 7.462], [10.184, 9.902, 11.95], [0.947, 8.89, 11.272], [7.192, 9.923, 10.214], [1.796, 0.036, 7.766], [5.55, 1.588, 6.345], [4.544, 6.226, 8.22], [3.579, 9.072, 11.339], [3.195, 3.532, 8.312], [9.226, 6.879, 9.727], [9.214, 4.785, 13.486], [0.043, 0.24, 13.288], [1.089, 5.579, 11.08], [1.057, 1.199, 8.66], [6.973, 10.341, 8.671], [4.412, 6.795, 5.336], [4.245, 4.676, 7.838], [9.366, 8.758, 5.484], [4.045, 2.17, 8.421], [4.476, 5.35, 12.222], [7.913, 9.271, 6.064], [8.308, 4.665, 6.24], [7.144, 5.593, 5.437], [2.264, 9.379, 8.811], [8.453, 3.685, 12.536], [2.872, 6.86, 6.056], [5.365, 10.351, 8.313], [4.78, 6.542, 9.781], [7.734, 9.245, 7.713], [7.806, 1.103, 12.192], [6.051, 6.814, 5.85], [0.496, 2.932, 10.562], [7.751, 3.126, 6.214], [6.551, 0.385, 11.476], [2.119, 0.738, 15.805], [5.866, 9.803, 12.451], [3.472, 0.185, 13.464], [1.903, 3.441, 7.3], [9.524, 0.129, 16.089], [0.908, 4.65, 6.777], [0.098, 4.064, 13.913], [3.419, 1.069, 14.862], [0.64, 10.018, 6.795], [0.274, 8.526, 6.303], [4.538, 0.976, 7.463], [0.742, 1.388, 10.224], [1.712, 7.989, 5.666], [9.185, 8.084, 15.148], [5.483, 1.391, 10.873], [2.157, 5.753, 21.843], [4.725, 2.065, 19.651], [10.13, 2.257, 21.637], [8.227, 2.112, 14.686], [2.158, 9.253, 21.846], [4.67, 5.55, 16.302], [7.381, 7.478, 18.478], [3.556, 5.012, 18.104], [9.928, 5.745, 19.398], [0.969, 5.851, 17.959], [3.624, 9.252, 23.244], [6.288, 0.509, 22.142], [7.404, 2.26, 21.844], [4.876, 5.758, 21.659], [6.288, 7.507, 22.142], [8.836, 0.523, 19.463], [4.919, 0.506, 23.616], [3.233, 2.364, 18.265], [7.734, 4.009, 23.66], [9.903, 9.325, 19.472], [6.01, 5.984, 18.027], [0.981, 3.98, 19.902], [7.401, 9.258, 21.847], [4.812, 0.786, 15.669], [3.624, 2.251, 23.244], [8.881, 2.257, 23.224], [10.173, 7.507, 23.591], [7.732, 0.51, 23.659], [10.129, 5.756, 21.637], [3.623, 5.752, 23.241], [4.876, 9.257, 21.66], [0.827, 7.515, 19.954], [9.849, 2.203, 19.569], [2.476, 7.501, 23.66], [7.123, 9.425, 15.439], [2.476, 4.002, 23.659], [4.919, 7.503, 23.617], [1.044, 0.502, 22.125], [5.955, 8.94, 17.966], [2.084, 7.616, 18.201], [1.044, 4.002, 22.122], [3.429, 9.564, 17.87], [2.475, 0.502, 23.664], [4.782, 5.793, 19.552], [8.881, 5.756, 23.224], [2.138, 4.136, 14.25], [3.532, 7.504, 19.587], [10.174, 4.004, 23.592], [8.635, 6.028, 17.814], [10.171, 0.507, 23.592], [4.919, 4.006, 23.618], [8.792, 7.554, 19.885], [4.877, 2.259, 21.661], [5.959, 0.544, 19.92], [3.358, 5.452, 14.861], [4.693, 9.31, 19.526], [3.555, 7.315, 16.742], [2.158, 2.251, 21.846], [1.812, 3.894, 17.975], [1.043, 7.503, 22.122], [8.88, 9.256, 23.224], [2.071, 0.56, 18.315], [7.403, 5.757, 21.845], [9.332, 6.228, 12.762], [0.891, 9.284, 18.028], [7.734, 7.507, 23.658], [6.288, 4.008, 22.143], [10.129, 9.257, 21.637], [6.004, 4.363, 10.608], [0.839, 0.486, 19.999], [5.557, 3.924, 19.981], [0.01, 1.567, 15.095], [4.944, 8.913, 16.029], [5.903, 3.958, 16.25], [7.506, 5.103, 16.514], [4.622, 3.217, 11.775], [1.458, 3.551, 16.035], [8.232, 5.231, 14.713], [8.649, 8.886, 17.677], [7.639, 7.384, 13.908], [6.178, 6.806, 15.612], [2.338, 3.562, 12.262], [4.472, 8.338, 13.935], [10.424, 7.011, 11.338], [6.032, 7.507, 20.082], [3.446, 2.603, 14.349], [8.944, 3.944, 19.441], [6.092, 2.289, 15.338], [7.866, 7.974, 10.584], [0.559, 2.081, 17.929], [3.434, 0.468, 19.901]]}, "structure_after_r2SCAN": {"cell_angstrom": [10.5, 10.5, 29.0], "elements": "O Si Si Si O O O Si O O O O O O O Si O O Si Si O O Si O O Si O O Si O Si O Si O Si O O O Si O O O O O Si Si O O O Si O O O O Si O O Si O O O O O Si O Si O Si Si Si O O O O Hf O O O Hf Hf O Hf O Hf Hf O O Hf O O O O Hf O O O O Hf Hf O O O Hf O O Hf O O O O Hf O Hf Hf O O Hf Hf Hf O O O O O O O O O Hf O O Hf Hf Hf Hf O O O O Hf O O O O Ce Ce O Mg Ce O O O Ce O O O Mg O O O Mg Mg O O", "tags": "00010101100101010011101101110001011110000001000010010101011110101100010112121211111222221212111212222222112122211212121121221211112122121122211111111111111111111111", "positions_angstrom": [[7.743, 0.365, 5.669], [9.655, 6.299, 8.288], [7.18, 1.645, 6.544], [8.359, 8.615, 16.047], [1.966, 5.513, 5.871], [2.843, 3.9, 9.838], [10.245, 7.582, 7.503], [2.306, 9.45, 10.492], [2.167, 0.554, 10.864], [6.762, 8.245, 5.475], [7.498, 1.3, 8.122], [10.075, 0.368, 10.752], [8.402, 5.485, 7.637], [6.06, 2.294, 13.37], [0.429, 5.288, 8.21], [7.679, 2.055, 13.247], [3.124, 0.401, 6.896], [3.268, 7.054, 7.634], [4.304, 8.916, 12.719], [1.647, 4.03, 10.973], [6.679, 6.908, 11.471], [9.973, 4.476, 5.918], [5.614, 5.814, 10.951], [9.116, 8.581, 11.965], [5.882, 6.712, 7.462], [10.239, 9.732, 11.942], [0.999, 8.772, 11.264], [7.173, 9.819, 10.196], [1.796, 0.036, 7.766], [5.55, 1.588, 6.345], [4.544, 6.226, 8.22], [3.595, 8.802, 11.24], [3.195, 3.532, 8.312], [9.273, 6.825, 9.739], [9.136, 4.478, 13.347], [0.076, -0.024, 13.345], [1.127, 5.47, 11.205], [1.057, 1.199, 8.66], [6.973, 10.341, 8.671], [4.412, 6.795, 5.336], [4.245, 4.676, 7.838], [9.366, 8.758, 5.484], [4.045, 2.17, 8.421], [4.796, 5.233, 12.236], [7.913, 9.271, 6.064], [8.308, 4.665, 6.24], [7.144, 5.593, 5.437], [2.264, 9.379, 8.811], [8.446, 3.254, 12.5], [2.872, 6.86, 6.056], [5.365, 10.351, 8.313], [4.707, 6.523, 9.787], [7.734, 9.245, 7.713], [7.807, 0.73, 12.299], [6.051, 6.814, 5.85], [0.579, 2.832, 10.638], [7.751, 3.126, 6.214], [6.522, 0.23, 11.474], [1.911, -0.083, 15.947], [5.659, 9.792, 12.444], [3.218, -0.874, 13.724], [1.903, 3.441, 7.3], [9.154, -0.486, 16.136], [0.908, 4.65, 6.777], [0.096, 3.973, 13.765], [3.148, 0.252, 14.926], [0.64, 10.018, 6.795], [0.274, 8.526, 6.303], [4.538, 0.976, 7.463], [0.811, 1.295, 10.254], [1.712, 7.989, 5.666], [8.959, 7.549, 14.983], [5.671, 1.354, 10.751], [1.906, 4.861, 21.75], [4.512, 1.181, 19.56], [9.879, 1.366, 21.543], [8.179, 1.765, 14.767], [1.906, 8.362, 21.753], [4.532, 4.777, 16.277], [7.149, 6.614, 18.35], [3.331, 4.184, 17.999], [9.682, 4.879, 19.3], [0.737, 4.987, 17.874], [3.372, 8.36, 23.15], [6.036, -0.382, 22.048], [7.152, 1.369, 21.751], [4.624, 4.867, 21.566], [6.036, 6.615, 22.049], [8.599, -0.353, 19.363], [4.667, -0.386, 23.523], [2.982, 1.535, 18.228], [7.482, 3.118, 23.567], [9.668, 8.452, 19.382], [5.779, 5.134, 17.979], [0.757, 3.099, 19.805], [7.149, 8.367, 21.754], [4.585, 0.118, 15.689], [3.372, 1.36, 23.15], [8.629, 1.366, 23.131], [9.921, 6.616, 23.498], [7.481, -0.382, 23.566], [9.877, 4.865, 21.543], [3.371, 4.861, 23.148], [4.624, 8.366, 21.567], [0.59, 6.644, 19.852], [9.611, 1.318, 19.481], [2.224, 6.61, 23.567], [6.85, 8.757, 15.423], [2.224, 3.111, 23.566], [4.667, 6.612, 23.524], [0.792, -0.389, 22.031], [5.705, 8.064, 17.854], [1.845, 6.753, 18.096], [0.792, 3.111, 22.028], [3.204, 8.695, 17.784], [2.224, -0.39, 23.571], [4.554, 4.922, 19.482], [8.629, 4.865, 23.131], [1.982, 3.432, 14.164], [3.305, 6.626, 19.458], [9.922, 3.112, 23.499], [8.416, 5.162, 17.693], [9.92, -0.385, 23.499], [4.667, 3.114, 23.525], [8.55, 6.674, 19.768], [4.625, 1.368, 21.568], [5.735, -0.348, 19.832], [3.375, 4.565, 14.715], [4.472, 8.424, 19.435], [3.28, 6.502, 16.565], [1.907, 1.359, 21.753], [1.588, 3.056, 17.91], [0.791, 6.612, 22.029], [8.628, 8.365, 23.131], [1.863, -0.309, 18.235], [7.151, 4.866, 21.752], [9.061, 5.891, 12.584], [0.659, 8.421, 17.936], [7.482, 6.615, 23.565], [6.036, 3.116, 22.049], [9.877, 8.365, 21.543], [6.072, 4.361, 10.354], [0.596, -0.372, 19.9], [5.324, 3.041, 19.888], [-0.153, 0.938, 15.315], [4.679, 8.138, 15.935], [5.77, 3.203, 16.155], [7.444, 4.227, 16.295], [4.814, 3.166, 11.624], [1.14, 2.785, 15.947], [8.083, 4.784, 14.562], [8.422, 8.041, 17.573], [7.294, 6.86, 13.825], [5.947, 6.135, 15.613], [2.526, 3.395, 12.205], [4.848, 7.7, 13.619], [10.356, 6.84, 11.423], [5.803, 6.641, 19.984], [2.982, 1.69, 14.234], [8.72, 3.065, 19.321], [5.846, 1.565, 15.216], [7.959, 7.968, 10.521], [0.318, 1.237, 17.811], [3.216, -0.413, 19.808]]}, "run_times": ["melt and quench of 2 cells with the learned potential PET-MAD, 64 runs (164 atoms): 2,116 to 5,305 s each on 4 vCPUs (AMD EPYC, Intel Xeon).", "r²SCAN relaxation, 128 runs (164 atoms): 418 to 20,547 s each on 16 vCPUs (AMD EPYC, Intel Xeon).", "HSE06 single point, 4 runs (164 atoms): 503 to 865 s each on 16 vCPUs (AMD EPYC, Intel Xeon)."]}